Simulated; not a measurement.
{"formula": "TlEuPS4", "space_group": "Pnma", "property": "Mössbauer parameters", "of": {"nucleus": "151Eu"}, "method": {"name": "r²SCAN+rVV10", "program": "dft", "known_error": "In our tests its isomer shifts missed 26 measured ones by 1.3 mm/s on average, of a range of 14."}, "notes": ["The parameters are for atoms at rest. Velocities are for the γ ray of 21.54 keV. The coupling is eQVzz, for the ground level's tabulated quadrupole moment Q of +903 mb (Stone, IAEA, INDC(NDS)-0833, 2021).", "The isomer shift is against EuF₃, from the density at the nucleus by a straight line that is fitted to the measured shifts of 26 sites. It spreads the shifts of Eu(II) about half as widely again as they are measured. For Eu(III) it has held only in oxides and a fluoride. Beside Cl and Br, r²SCAN left that ion partly divalent, and its shift 4 mm/s too low. We haven't compared this nucleus's calculated couplings with measured ones.", "Spin–orbit coupling is left out, which can move the gradients at and beside Tl and Eu. In our tests it moved some heavy elements' by next to nothing, and Bi's in Bi₂Se₃ by over half.", "The gradients are those of the magnetic state, whose order, uneven filling of the orbitals or slight distortion can give a site a gradient or an asymmetry that the structure's symmetry forbids.", "The remaining notes are on the crystal's structure and ground state.", "r²SCAN can make the volume of a compound of divalent Eu 5% too small.", "r²SCAN puts europium's filled 4f states too high, so the real gap may be much wider than r²SCAN's.", "With spin–orbit coupling a gap in r²SCAN+rVV10 is usually too narrow, so it needn't be nearer the real one than the gap without.", "r²SCAN+rVV10 can choose the wrong magnetic order, or give one to a crystal that really has none."], "caution": "The crystal's structure or ground state is in some doubt; see the notes after the results.", "values": {"sites": {"Eu": {"isomer_shift_mm_per_s": -12.8, "quadrupole_coupling_mm_per_s": -10.06, "Vzz_1e21_V_per_m2": -8.01, "asymmetry": 0.46, "Vzz_axis": "at 36° to its shortest bond (to S)"}}}, "structure": {"cell": {"a": 12.06, "b": 6.542, "c": 8.688}, "sites": [["Tl", "4c", 0.1013, 0.25, 0.1274], ["Eu", "4c", 0.1415, 0.25, 0.6077], ["P", "4c", 0.3475, 0.25, 0.8766], ["S", "4c", 0.4343, 0.25, 0.0787], ["S", "4c", 0.4474, 0.25, 0.6875], ["S", "8d", 0.2451, -0.0001, 0.8665]], "relaxed_in": "r²SCAN+rVV10", "starting_structure": "a calculated one from the Materials Project"}, "ground_state": {"method": "r²SCAN+rVV10", "program": "dft", "energy_above_hull_meV_per_atom": 0, "magnetic_order": "antiferromagnetic", "kind_of_order_is_decided_in_this_method": false}, "notes_on_the_results": {"notes": ["No hyperfine field is given, since in our tests at Eu and Gd its contact part was 3 to 8 times the whole measured field.", "The remaining notes are on the crystal's structure and ground state.", "The magnetic order is undecided, since the lowest states are too close to rank with confidence."]}, "run_times": {"this_property": ["r²SCAN+rVV10 single point with electric field gradients (28 atoms, 72 k-points, spin-polarised): 1.7 min on 16 vCPUs (AMD EPYC)."]}}